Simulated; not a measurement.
{"material": "amorphous SiO₂/largely crystalline HfO₂ with an oxide layer of 75% V and 25% Dy", "family": "dipole layers between amorphous silica and largely crystalline hafnia", "design": {"dopant": "V", "codopant": "Dy", "share": 25}, "added_cations_1e14_per_cm2": {"Dy": 1.81, "V": 5.44}, "method": "Learned potentials made this structure. NEP89 quenched the two films, and PET-MAD relaxed them, and then, with every mass set to 25 u, melted the middle of the stack at 5000 K, held it at 3200 K for 4.5 ps, cooled it to 1400 K in 9 ps and then to 100 K, and relaxed it. r²SCAN in our DFT code at 500 eV (PAW, Γ point, dipole correction) then relaxed it for up to 12 steps, towards 0.12 eV/Å. Atoms tagged 0 stayed where the potentials put them, and those tagged 2 moved as one body. The undoped stacks' and crystalline oxides' values were calculated beforehand in our DFT code, with the same PAW files. A threshold shift is the vacuum step of a blank, which is the same stack with a layer of HfO₂, less this stack's. The learned potential is poor for open 4f shells, so it melted Y in place of Dy, and only the DFT relaxation tells the two apart. There Dy is trivalent, with its 4f electrons held in the core, so their levels are left out of the gap.", "check_against_measurements": "This method missed its check: for six elements, differences between mean shifts were 0.32 V off, where 0.25 was allowed and predicting no change gives 0.44. That supports a large change's direction, and not its size. The other quantities are unchecked. Measured with Dy alone, in other stacks: about −0.25 V from a 1 nm cap, of which an unknown share reached the interface (Van Elshocht et al., Journal of Vacuum Science and Technology B 27, 209, 2009). No measured shift was compared for V.", "limits": "There is no silicon channel, gate metal or fixed charge, and the layer was put at the interface by hand. The potentials have no explicit long-range electrostatics. PET-MAD's energies favour large dipoles more than r²SCAN's do, so it probably exaggerates differences between layers. The slab's free faces can set its gap. The melt's height is fixed by an assumed volume for each oxide, which the added thickness mostly repeats.", "note": "This is one small glass. Its step scatters from glass to glass by 0.6 to 1.2 V, depending on the layer, so only the mean of many is a prediction. A state's shares are as our DFT code divides it among the atoms, and another division would give other shares.", "caution": "Some of these results are doubtful; see the notes after them.", "zero_of_the_shifts": "The blank only adds HfO₂ to HfO₂, which should shift nothing, yet its vacuum step lies 0.26 ± 0.05 V from that of the stack with no layer, for an unknown cause. So the zero of these shifts is unsure by about that much, and those from the blank were mostly more negative than the measured ones. This layer's mean shift is negative from the blank and positive from the stack with no layer, so the calculation doesn't show which way it moves a threshold.", "threshold_shift_of_all_cells_V": {"mean": -0.246, "standard_error": 0.07, "cells": 124, "mean_from_the_stack_with_no_layer": 0.017}, "r2SCAN": {"vacuum_step_hafnia_less_silica_eV": -0.627, "slab_gap_eV": 1.958, "highest_filled_state_shares": {"O": 0.93, "Si": 0.0, "Hf": 0.04, "V": 0.01, "Dy": 0.02}, "lowest_empty_state_shares": {"O": 0.26, "Si": 0.0, "Hf": 0.02, "V": 0.72, "Dy": 0.0}, "threshold_shift_V": -0.724, "largest_force_left_eV_per_angstrom": 0.084, "dopants": {"Dy": {"effective_coordination_number": 5.25, "oxygen_bond_angstrom": 2.235, "share_of_its_oxygens_on_Si": 0.08, "share_of_its_oxygens_on_Hf": 0.67}, "V": {"effective_coordination_number": 3.59, "oxygen_bond_angstrom": 1.706, "share_of_its_oxygens_on_Si": 0.19, "share_of_its_oxygens_on_Hf": 0.33}}, "Si_O_Si_bridges": 45, "oxygens_on_one_Si": 5, "O_O_bonds": 0}, "structure_from_the_learned_potentials": {"cell_angstrom": [10.5, 10.5, 30.0], "elements": "O O O O Si O O Si O Si O Si O O O O O Si Si O O Si Si Si O Si O O O Si O O O Si Si O O O Si O Si O O Si O Si O O Si O O O O O Si O O O O O O Si O Si Si O O O Si O O Si O O Hf O O O O O Hf O Hf Hf O O O Hf Hf O Hf Hf O O Hf Hf O O O O O O O O O Hf O O Hf Hf O O O O O O O Hf O O O Hf Hf Hf O Hf Hf O O O Hf O O O Hf O O O Hf O Hf O Hf O O O O O O V O V V O Dy V O O V O O O O O Dy O O O V O", "tags": "11101010110011101010101001111111010100000111000000000001100111001111000111221212221211212222211111112212122121221211212111211122221221122111212211111111111111111111111111", "positions_angstrom": [[5.713, 8.933, 14.451], [7.908, 8.326, 9.897], [10.247, 3.863, 10.93], [5.884, 2.443, 5.722], [0.228, 2.347, 11.481], [0.564, 1.267, 5.637], [7.34, 5.795, 14.265], [8.22, 1.629, 8.522], [8.928, 5.963, 9.587], [2.799, 6.17, 10.942], [4.979, 0.571, 7.488], [3.121, 4.092, 7.905], [4.691, 9.372, 11.825], [1.494, 0.54, 15.391], [9.974, 8.35, 11.59], [8.508, 2.124, 5.483], [9.03, 3.644, 18.684], [9.2, 8.319, 6.1], [2.655, 7.714, 8.605], [8.0, 7.351, 5.494], [5.59, 0.996, 10.006], [5.835, 0.018, 8.741], [8.36, 8.585, 11.435], [1.862, 1.843, 9.0], [3.276, 1.653, 5.854], [4.403, 8.608, 10.463], [7.924, 2.179, 10.034], [2.023, 6.518, 9.512], [7.994, 10.022, 12.0], [0.271, 7.259, 12.473], [5.397, 3.393, 10.825], [9.65, 5.965, 12.333], [7.012, 6.582, 7.771], [9.166, 5.044, 10.907], [3.934, 6.487, 6.392], [3.028, 8.923, 9.622], [9.583, 1.3, 7.719], [5.411, 6.386, 5.698], [4.66, 1.943, 6.672], [0.157, 7.94, 5.45], [6.974, 6.236, 6.169], [8.182, 0.982, 14.345], [3.079, 2.268, 10.056], [7.862, 5.992, 12.825], [1.915, 0.639, 7.908], [9.534, 1.0, 6.116], [1.792, 3.168, 8.037], [2.84, 7.321, 5.533], [8.152, 7.243, 8.731], [7.395, 0.229, 8.334], [2.162, 9.77, 5.647], [4.149, 7.168, 7.834], [7.429, 4.682, 5.851], [3.195, 5.057, 6.617], [1.643, 8.293, 6.03], [3.073, 4.656, 11.548], [4.205, 7.02, 10.878], [9.048, 9.944, 5.848], [7.467, 2.858, 7.764], [1.703, 6.784, 11.992], [3.666, 4.738, 9.272], [6.425, 2.132, 10.782], [4.41, 3.12, 7.761], [1.981, 0.748, 6.263], [3.844, 3.651, 10.493], [0.639, 1.637, 10.056], [5.497, 9.042, 9.307], [9.471, 1.646, 12.172], [7.337, 3.072, 6.156], [9.196, 7.953, 7.703], [1.437, 8.235, 7.627], [8.131, 0.963, 12.738], [7.429, 0.714, 20.664], [0.455, 8.685, 20.922], [2.197, 0.619, 24.122], [0.444, 7.018, 24.546], [0.67, 3.616, 17.188], [2.2, 9.866, 22.537], [5.82, 3.493, 18.914], [5.698, 9.873, 22.534], [9.196, 0.62, 24.12], [5.697, 7.346, 22.735], [9.212, 10.173, 20.456], [5.697, 0.623, 24.118], [7.462, 7.838, 17.05], [5.712, 8.431, 19.058], [5.697, 2.096, 22.728], [1.973, 9.926, 17.017], [7.448, 8.46, 23.018], [7.448, 4.578, 24.491], [5.696, 5.873, 24.123], [0.448, 3.206, 23.02], [3.948, 4.577, 24.494], [0.18, 3.403, 20.805], [7.653, 7.637, 18.944], [0.389, 2.246, 19.151], [3.959, 3.59, 20.909], [4.159, 6.047, 20.06], [3.636, 0.546, 13.775], [7.331, 5.976, 20.18], [0.447, 4.576, 24.491], [9.198, 7.341, 22.725], [0.555, 0.773, 20.608], [7.45, 7.02, 24.545], [7.531, 8.739, 20.838], [7.448, 3.21, 23.017], [2.197, 7.339, 22.732], [0.524, 5.987, 20.651], [3.946, 8.458, 23.022], [9.174, 4.865, 20.398], [7.447, 9.828, 24.493], [0.446, 9.825, 24.488], [7.527, 3.476, 20.873], [2.197, 2.089, 22.73], [9.246, 1.118, 18.928], [3.881, 8.751, 20.894], [3.945, 7.018, 24.55], [5.729, 4.744, 20.432], [9.198, 2.092, 22.73], [9.357, 8.791, 18.959], [7.364, 5.165, 17.144], [2.418, 5.055, 20.46], [3.946, 3.209, 23.019], [3.943, 7.627, 18.486], [8.888, 3.541, 15.86], [2.25, 10.1, 20.487], [2.196, 5.869, 24.123], [5.696, 4.624, 22.536], [3.946, 1.769, 24.546], [3.948, 9.827, 24.495], [7.342, 2.041, 19.116], [7.446, 1.77, 24.543], [9.194, 9.869, 22.535], [0.758, 8.187, 16.812], [5.635, 10.004, 20.395], [9.198, 4.618, 22.534], [0.447, 1.767, 24.549], [2.148, 3.626, 19.11], [0.45, 7.469, 19.236], [9.386, 6.178, 18.695], [9.197, 5.872, 24.117], [3.846, 0.761, 20.51], [0.448, 8.455, 23.017], [2.199, 4.618, 22.538], [6.283, 2.961, 15.054], [1.383, 2.276, 12.636], [2.061, 6.135, 18.539], [1.95, 0.943, 18.396], [2.043, 8.784, 18.911], [7.617, 2.253, 15.521], [9.733, 6.053, 16.118], [4.336, 9.356, 13.601], [0.589, 6.906, 15.668], [4.628, 6.536, 17.115], [6.138, 7.072, 15.686], [8.883, 4.705, 17.13], [3.235, 8.271, 14.025], [7.536, 7.478, 12.285], [2.068, 4.526, 17.329], [3.338, 3.609, 16.905], [3.711, 9.208, 17.06], [1.297, 10.09, 12.885], [0.279, 7.548, 14.055], [1.83, 5.782, 15.886], [4.005, 2.234, 18.874], [6.805, 1.786, 12.298], [5.72, 0.831, 18.85], [7.732, 4.815, 11.675], [1.903, 0.812, 13.685], [7.402, 1.672, 17.073]]}, "structure_after_r2SCAN": {"cell_angstrom": [10.5, 10.5, 30.0], "elements": "O O O O Si O O Si O Si O Si O O O O O Si Si O O Si Si Si O Si O O O Si O O O Si Si O O O Si O Si O O Si O Si O O Si O O O O O Si O O O O O O Si O Si Si O O O Si O O Si O O Hf O O O O O Hf O Hf Hf O O O Hf Hf O Hf Hf O O Hf Hf O O O O O O O O O Hf O O Hf Hf O O O O O O O Hf O O O Hf Hf Hf O Hf Hf O O O Hf O O O Hf O O O Hf O Hf O Hf O O O O O O V O V V O Dy V O O V O O O O O Dy O O O V O", "tags": "11101010110011101010101001111111010100000111000000000001100111001111000111221212221211212222211111112212122121221211212111211122221221122111212211111111111111111111111111", "positions_angstrom": [[5.844, 9.188, 14.371], [7.885, 8.362, 9.858], [10.262, 3.927, 10.894], [5.884, 2.443, 5.722], [0.222, 2.412, 11.44], [0.564, 1.267, 5.637], [7.309, 5.93, 14.244], [8.22, 1.629, 8.522], [8.936, 5.993, 9.585], [2.81, 6.201, 10.958], [4.979, 0.571, 7.488], [3.121, 4.092, 7.905], [4.729, 9.437, 11.779], [1.39, 0.714, 15.216], [10.005, 8.378, 11.432], [8.508, 2.124, 5.483], [8.913, 4.01, 18.588], [9.2, 8.319, 6.1], [2.66, 7.722, 8.605], [8.0, 7.351, 5.494], [5.585, 1.002, 9.997], [5.835, 0.018, 8.741], [8.39, 8.648, 11.373], [1.862, 1.843, 9.0], [3.276, 1.653, 5.854], [4.414, 8.628, 10.451], [7.92, 2.185, 10.029], [2.032, 6.534, 9.526], [8.083, 10.078, 11.992], [0.28, 7.355, 12.403], [5.395, 3.4, 10.817], [9.673, 6.039, 12.325], [7.012, 6.582, 7.771], [9.18, 5.102, 10.917], [3.934, 6.487, 6.392], [3.032, 8.933, 9.619], [9.583, 1.3, 7.719], [5.411, 6.386, 5.698], [4.66, 1.943, 6.672], [0.157, 7.94, 5.45], [6.974, 6.236, 6.169], [8.224, 1.11, 14.344], [3.073, 2.282, 10.057], [7.867, 6.076, 12.816], [1.915, 0.639, 7.908], [9.534, 1.0, 6.116], [1.792, 3.168, 8.037], [2.84, 7.321, 5.533], [8.152, 7.243, 8.731], [7.395, 0.229, 8.334], [2.162, 9.77, 5.647], [4.149, 7.168, 7.834], [7.429, 4.682, 5.851], [3.195, 5.057, 6.617], [1.643, 8.293, 6.03], [3.088, 4.686, 11.548], [4.216, 7.05, 10.89], [9.048, 9.944, 5.848], [7.467, 2.858, 7.764], [1.717, 6.827, 12.001], [3.672, 4.744, 9.264], [6.421, 2.136, 10.773], [4.41, 3.12, 7.761], [1.981, 0.748, 6.263], [3.841, 3.669, 10.496], [0.618, 1.664, 10.032], [5.492, 9.039, 9.276], [9.466, 1.75, 12.159], [7.337, 3.072, 6.156], [9.196, 7.953, 7.703], [1.437, 8.235, 7.627], [8.154, 1.02, 12.741], [7.326, 1.123, 20.568], [0.349, 9.094, 20.805], [2.095, 1.046, 24.012], [0.342, 7.445, 24.437], [0.543, 4.057, 17.105], [2.098, 10.293, 22.428], [5.718, 3.894, 18.809], [5.596, 10.3, 22.425], [9.094, 1.047, 24.01], [5.595, 7.773, 22.626], [9.108, 10.564, 20.348], [5.595, 1.05, 24.009], [7.374, 8.153, 16.916], [5.622, 8.845, 18.936], [5.595, 2.523, 22.619], [1.859, 10.263, 16.937], [7.346, 8.887, 22.908], [7.346, 5.005, 24.382], [5.595, 6.3, 24.013], [0.347, 3.632, 22.91], [3.846, 5.004, 24.385], [0.069, 3.809, 20.694], [7.554, 8.027, 18.808], [0.292, 2.625, 19.062], [3.862, 3.996, 20.793], [4.054, 6.451, 19.967], [3.653, 0.653, 13.723], [7.224, 6.375, 20.039], [0.345, 5.002, 24.382], [9.096, 7.768, 22.616], [0.466, 1.178, 20.506], [7.348, 7.447, 24.435], [7.429, 9.149, 20.721], [7.346, 3.637, 22.908], [2.095, 7.766, 22.622], [0.424, 6.392, 20.545], [3.844, 8.885, 22.912], [9.069, 5.261, 20.286], [7.346, 10.255, 24.383], [0.344, 10.252, 24.379], [7.422, 3.891, 20.768], [2.095, 2.516, 22.621], [9.145, 1.504, 18.834], [3.784, 9.155, 20.777], [3.843, 7.445, 24.44], [5.63, 5.149, 20.326], [9.096, 2.519, 22.621], [9.253, 9.175, 18.844], [7.288, 5.467, 17.008], [2.315, 5.449, 20.358], [3.845, 3.636, 22.91], [3.865, 8.01, 18.383], [8.84, 3.791, 15.769], [2.152, 10.49, 20.385], [2.095, 6.296, 24.014], [5.595, 5.051, 22.427], [3.845, 2.196, 24.436], [3.847, 10.254, 24.386], [7.231, 2.438, 19.026], [7.344, 2.197, 24.434], [9.093, 10.296, 22.425], [0.633, 8.516, 16.728], [5.539, 10.406, 20.287], [9.096, 5.045, 22.424], [0.345, 2.194, 24.44], [2.031, 4.009, 19.024], [0.339, 7.852, 19.127], [9.298, 6.544, 18.568], [9.095, 6.298, 24.008], [3.731, 1.163, 20.404], [0.346, 8.882, 22.908], [2.098, 5.044, 22.429], [6.329, 3.142, 14.804], [1.409, 2.371, 12.552], [1.967, 6.502, 18.425], [1.845, 1.326, 18.265], [1.947, 9.152, 18.809], [7.618, 2.461, 15.42], [9.641, 6.348, 15.975], [4.422, 9.494, 13.559], [0.486, 7.236, 15.583], [4.578, 6.871, 17.072], [6.082, 7.278, 15.592], [8.811, 5.003, 17.01], [3.43, 8.312, 14.002], [7.577, 7.551, 12.242], [1.972, 4.92, 17.244], [3.237, 3.978, 16.842], [3.581, 9.542, 16.909], [1.371, 10.168, 12.734], [0.24, 7.811, 13.939], [1.753, 6.148, 15.793], [3.895, 2.641, 18.788], [6.795, 1.777, 12.283], [5.61, 1.233, 18.756], [7.753, 4.874, 11.689], [1.924, 0.905, 13.559], [7.293, 2.007, 16.989]]}, "notes_on_the_results": {"known_limit": "Where our DFT code holds a lanthanide's 4f shell in the core, it uses pslibrary's PAW files with an added f projector. That projector was set by agreement with VASP, so a repeat in VASP isn't wholly independent. "}, "run_times": ["melt and quench of 2 cells with the learned potential PET-MAD, 64 runs (170 atoms): 2,067 to 5,485 s each on 4 vCPUs (AMD EPYC, Intel Xeon).", "r²SCAN relaxation in our DFT code, 127 runs (170 atoms): 118 to 1,572 s each on 16 vCPUs (AMD EPYC, Intel Xeon).", "HSE06 single point in our DFT code, 4 runs (170 atoms): 917 to 1,765 s each on 16 vCPUs (AMD EPYC, Intel Xeon)."]}